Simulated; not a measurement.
{"material": "P-6m2 WN(0001) on Fd-3m SrPd₂(111)", "family": "joints between two conductors", "design": {"substrate": "SrPd2", "film": "WN", "fit": 1}, "method": "One abrupt interface between two stoichiometric slabs in vacuum, at 0 K, with the film strained to the substrate. Indices are on the axes of each space group's standard setting. Each crystal was relaxed beforehand in r²SCAN+rVV10 in VASP. The learned potential PET-MAD ranked its faces and endings, and with D3 chose the arrangement, and but for magnetic metals and some other magnets set the film's thinning and inner displacements and each slab's far face, which DFT holds as they are. r²SCAN+rVV10 in our DFT code (PAW, 480 eV, dipole correction) relaxed up to 6 Å on each side of the interface, and the same atoms of each slab alone, for up to three pairs of endings. The values are those of the pair with the highest work of separation less the cost of its two cuts, which is the potential's less what the bare slabs gain in DFT.", "check_against_measurements": {"summary": "The works were compared with published values for 30 pairs. The 6 pairs of solid elements, whose values rest on estimated surface energies, were 0.27 J/m² off (root mean square), but the 24 of a metal on a carbide, nitride or boride, mostly measured as liquid drops and then raised by 28% (the median by which the solid metals' calculated surface energies exceed their liquids' measured surface tensions), were 1.3 J/m² too high on average, and their differences hardly beat predicting none (1.15 against 1.26 J/m²). The work functions of 41 faces, nearly all of elements, were 0.31 eV off, and 0.11 eV too low on average. Works between other compounds, and the distance, are unchecked. About a fifth of the library was added after this comparison: most of its magnets, ordered alloys and semimetals, every crystal of over 24 atoms, and those with Pr, Nd or a noble gas.", "properties": {"work of separation": {"bar": "missed, with an error in a change of 1.18 J/m², against a bar of 0.45 and 1.44 for predicting no change", "least_change_taken_as_resolved": "1.45 J/m²"}, "contact potential": {"bar": "missed, with an error in a change of 0.41 eV, against a bar of 0.30 and 0.82 for predicting no change", "least_change_taken_as_resolved": "0.45 eV"}}}, "warnings": ["Nothing tests how far the two crystals would react in time, or whether this interface could be grown. Other faces, endings or oxygen contents can give very different values."], "substrate": {"formula": "SrPd2", "space_group": "Fd-3m", "lattice_lengths_A": [7.834, 7.834, 7.834], "face": "(111)", "cells_in_the_ending": 1, "outer_planes_before_relaxing": "Pd, Sr at 0.6 Å, Pd₃ at 2.3 Å", "on_the_relaxed_bare_face": "each element's outermost atom lies at a depth of 0.0 Å for Pd and 0.3 Å for Sr", "bare_work_function_eV": 2.9}, "film": {"formula": "WN", "space_group": "P-6m2", "lattice_lengths_A": [2.845, 2.845, 2.888], "face": "(0001)", "cells_in_the_ending": 1, "outer_planes_before_relaxing": "N, W at 1.4 Å, N at 2.9 Å", "on_the_relaxed_bare_face": "each element's outermost atom lies at a depth of 0.0 Å for N and 1.2 Å for W", "note": "The lattice lengths are the unstrained crystal's, and the bare levels the strained film's.", "bare_work_function_eV": 7.31}, "fit": "4 cells of WN(0001) on 1 of SrPd₂(111), with [2-1-10] along [10-1], in 26.6 Å² and 50 atoms; the film is strained by −2.6% and −2.6% in the plane and +2.0% along its normal", "values": {"work_of_separation_J_per_m2": 3.18, "shortest_distance_across_A": 2.37, "contact_potential_eV": 4.41}, "standard_errors": {"work_of_separation_J_per_m2": 0.14, "contact_potential_eV": 0.95, "shortest_distance_across_A": 0.2}, "definitions": {"work_of_separation_J_per_m2": "The energy to part the interface into two relaxed slabs, with the film still strained.", "shortest_distance_across_A": "The shortest distance between an atom of the substrate and one of the film.", "contact_potential_eV": "The film's work function less the substrate's, on the bare faces that join.", "standard_errors": "Rough allowances for tied endings, a field in a slab, charge in r²SCAN's bands or a semimetal's gap on the k-mesh. They aren't statistical, and leave out the method's own error."}, "search": ["the learned potential PET-MAD, with D3's dispersion, relaxed 64 placings of 4 pairs of endings, and has a work of separation of 3.07 J/m² for this one", "SrPd₂ ends, before relaxing and in one cell of its face, in Pd, Sr at 0.6 Å, Pd₃ at 2.3 Å", "WN ends, before relaxing and in one cell of its face, in N, W at 1.4 Å, N at 2.9 Å"], "other_endings": ["in the same DFT with WN ending in W, N at 1.4 Å, W at 2.9 Å, which ranks 0.30 J/m² behind: contact potential +2.51 eV and work of separation 2.89 J/m², with a bare work function of 5.40 eV for WN and W–Pd nearest across (its joined cell's furthest atom, of N, moved 0.06 Å)", "in the same DFT with SrPd₂ ending in Sr, Pd₃ at 1.7 Å, which ranks 0.41 J/m² behind: contact potential +5.23 eV and work of separation 2.78 J/m², with a bare work function of 2.08 eV for SrPd₂ and N–Sr nearest across (its joined cell's furthest atom, of Sr, moved 0.36 Å)", "another pair of endings ties with the first, in this ranking or in the potential's alone, so its values could have come first"], "bonding": "shortest distance across 2.37 Å (N–Pd, the film's atom first); contacts within 1.17 times their covalent radii and 0.7 Å of both atoms' shortest: N–Pd 11.3 per nm² at 2.37–2.38 Å, N–Sr 11.3 per nm² at 2.49 Å, W–Pd 3.8 per nm² at 3.04 Å", "structure": {"cell_A": [[5.539, 0.0, 0.0], [-2.77, 4.797, 0.0], [0.0, 0.0, 38.4]], "symbols": "Sr Pd Pd Pd Sr Pd Sr Pd Pd Pd Sr Pd Sr Pd Pd Pd Sr Pd W N W N W N W N W N W N W N W N W N W N W N W N W N W N W N W N", "substrate_atoms": 18, "positions_from_the_learned_potential_A": [[0.0, 3.2, 7.0], [4.16, 0.8, 8.61], [1.37, 0.79, 8.62], [2.77, 3.21, 8.61], [-0.0, 3.2, 10.34], [2.77, 1.6, 10.86], [2.77, 4.8, 11.43], [1.38, 2.4, 13.11], [-1.38, 2.4, 13.11], [2.77, 0.0, 13.11], [0.0, 0.0, 14.83], [0.0, 3.2, 15.33], [2.77, 1.6, 16.02], [-1.38, 4.0, 17.55], [1.38, 3.99, 17.55], [0.0, 1.61, 17.55], [2.78, 1.6, 19.5], [0.0, 0.0, 19.68], [1.38, 2.4, 31.4], [2.77, 3.2, 29.95], [1.39, 2.4, 28.54], [2.77, 3.19, 27.06], [1.39, 2.39, 25.6], [2.77, 3.2, 24.16], [1.38, 2.4, 22.69], [2.78, 3.22, 21.45], [5.54, 0.0, 31.4], [1.39, 0.8, 29.95], [2.77, 4.79, 28.54], [1.39, 0.79, 27.06], [2.77, 4.79, 25.61], [1.39, 0.79, 24.16], [-2.76, 4.79, 22.7], [1.37, 0.78, 21.44], [4.15, 2.4, 31.4], [0.0, 3.2, 29.95], [4.16, 2.4, 28.54], [0.0, 3.19, 27.06], [4.16, 2.39, 25.6], [0.0, 3.19, 24.17], [-1.37, 2.4, 22.69], [0.01, 3.19, 21.46], [2.77, 0.0, 31.4], [4.15, 0.8, 29.95], [0.0, 4.79, 28.54], [4.15, 0.79, 27.06], [2.77, 0.0, 25.6], [4.16, 0.79, 24.16], [0.01, 4.78, 22.69], [4.18, 0.78, 21.44]], "relaxed_positions_A": [[0.0, 3.2, 7.0], [4.16, 0.8, 8.61], [1.37, 0.79, 8.62], [2.77, 3.21, 8.61], [-0.0, 3.2, 10.34], [2.77, 1.6, 10.86], [2.77, 4.8, 11.43], [1.38, 2.4, 13.11], [-1.38, 2.4, 13.11], [2.77, 0.0, 13.11], [0.0, 0.0, 14.85], [0.0, 3.2, 15.33], [2.77, 1.6, 16.03], [-1.37, 3.99, 17.57], [1.37, 3.99, 17.58], [0.0, 1.62, 17.58], [2.77, 1.6, 19.55], [0.0, 0.0, 19.68], [1.38, 2.41, 31.39], [2.76, 3.21, 29.94], [1.38, 2.41, 28.53], [2.76, 3.2, 27.05], [1.39, 2.4, 25.6], [2.77, 3.19, 24.15], [1.37, 2.4, 22.68], [2.77, 3.21, 21.45], [5.53, 0.01, 31.39], [1.38, 0.81, 29.94], [2.76, 4.8, 28.53], [1.38, 0.8, 27.05], [2.77, 4.8, 25.6], [1.39, 0.8, 24.15], [-2.77, 4.8, 22.71], [1.37, 0.79, 21.45], [4.15, 2.41, 31.39], [-0.01, 3.21, 29.94], [4.15, 2.41, 28.53], [-0.01, 3.2, 27.05], [4.15, 2.39, 25.6], [-0.0, 3.2, 24.16], [-1.38, 2.4, 22.68], [-0.0, 3.2, 21.47], [2.76, 0.01, 31.39], [4.15, 0.81, 29.94], [-0.01, 4.8, 28.53], [4.15, 0.8, 27.05], [2.77, 0.0, 25.6], [4.15, 0.8, 24.15], [-0.0, 4.79, 22.68], [4.16, 0.79, 21.45]], "largest_force_eV_per_A": 0.016}, "run_times": ["structure search with the learned potential PET-MAD and D3 (50 atoms): 138 s on 16 vCPUs (AMD EPYC).", "r²SCAN+rVV10 relaxation of a slab in our DFT code, 4 runs (18 to 50 atoms): 51 to 666 s each on 16 vCPUs (AMD EPYC, Intel Xeon).", "r²SCAN+rVV10 single point of a slab in our DFT code, 4 runs (18 to 50 atoms): 57 to 722 s each on 16 vCPUs (AMD EPYC, Intel Xeon).", "r²SCAN+rVV10 relaxation of a slab in our DFT code, 3 runs (32 to 50 atoms): 37 to 118 s each on 16 vCPUs (Intel Xeon).", "r²SCAN+rVV10 single point of a slab in our DFT code, 3 runs (32 to 50 atoms): 53 to 124 s each on 16 vCPUs (Intel Xeon)."]}